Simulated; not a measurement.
{"step": "SiHCl3* → SiHCl2* + Cl*", "covered_by": "Si*, 14 in the cell, or 14.4 a nm²", "face": "CsCl-type RuSi(110)", "about": "Part of a network of reactions for the thermal atomic layer deposition of RuSi on itself. The slab was cut from the crystal at rev-vdW-DF2's lattice (a = 2.931 Å), and is 6.3 Å thick, with its lowest 50% of atoms held and Ru and Si outermost. In rev-vdW-DF2 it had the lowest surface energy of 8 endings of 5 low-index faces that aren't polar, each in its smallest cell, at chemical potentials midway between those of the film's equilibria with its two neighbouring solids. In rev-vdW-DF2's tests of this slab with Cl, CO and an adatom, a finer k-mesh than the energies' moved an energy of adsorption by up to 0.03 eV (1.5%), a wider cell (where the site was the same) by 0.02 eV (1.1%), and more held layers by 0.04 eV (2.2%), where the percentages are of those energies' mean size. The film is taken to be this form of the crystal, though it may grow in another, or be amorphous.", "method": "Plane-wave PAW DFT in our DFT code. rev-vdW-DF2 made the structures and vibrations, from starts that learned potentials proposed, and r²SCAN+rVV10, optB88-vdW and RPBE are single points on those structures. optB88-vdW is close kin to rev-vdW-DF2, so their agreement shows little. RPBE has no dispersion, so it binds large fragments too weakly, to the slab and to each other. A star marks what is adsorbed. Energies are electronic, with no zero-point energy unless they say so. PET-MAD ran with D3 dispersion. The slab is Ru32Si32, with its lowest 32 atoms held, in a cell of 0.97 nm² by 27.5 Å, with a dipole correction. Its k-mesh is 2×2 shifted for structures and 3×3 for energies, which are extrapolated from a Gaussian smearing of 0.2 eV. Each energy had a search for lower electronic states. rev-vdW-DF2's also tested for a magnet, and the other methods have spin only where it found one. In a bond or a structure the slab's atoms are marked (s) and the layer's (l), and z is from the slab's highest atom under the layer alone. Atoms count as bonded within 1.22 times the sum of their covalent radii plus 0.1 Å, and hollows of different stacking aren't told apart. Wavenumbers are with the slab held still, so by the reduced mass the stretch of a bond to one of its atoms is too low, by up to about half where that atom is much the lighter. The layer is held still too, so the stretch of a heavy atom's bond to one of its light atoms can be several times too low. The layer serves as the surface. Its atoms stay near their places in the lowest arrangement found in which all touch the slab, and none of the slab's moves by over about 1.8 Å. Each energy is taken against that layer alone. Whatever the equation names is added to the whole layer. Whether such a layer would form, or last at a process's temperature, isn't tested here. Each reactant and product is at its lowest found, in a cell of its own with the whole layer. But SiHCl3* was sought by landing the free molecule, so a lower form may lie behind a barrier. A path may pass through such a form, and the values still count from the given one.", "the_layer_alone_in_rev-vdW-DF2": {"copies_by_their_bonds": {"Si to 1 Ru and 1 Si": 10, "Si to 2 Ru and 1 Si": 4}, "contacts_of_bonding_length_between_copies": {"Si–Si": 22}}, "search": "The learned potential PET-MAD began 18 scans and 40 guesses with the bonds half made, and refined the lowest. DFT tried 3 of its lowest paths, and a lower one may exist. Moves between sites are taken to be faster than the step.", "known_errors": ["Against 15 barriers of small molecules on Ru, Rh, Ir and NiAl, derived from measurements (three are those of functionals that match molecular beams, one of them RPBE), the mean absolute error was 0.41 eV (46% of the mean size) in rev-vdW-DF2, 0.50 (55%) in r²SCAN+rVV10, 0.35 (39%) in optB88-vdW and 0.16 (18%) in RPBE. On average rev-vdW-DF2 put the 7 from the gas 0.56 eV (77%) too low, the 5 splittings on the surface 0.29 eV (31%) too low and the 3 recombinations 0.28 eV (22%) too high. In rev-vdW-DF2, 29 differences between them of over 0.2 eV (0.87 on average) were 58% off, and 86% had the right sign. So rev-vdW-DF2 missed our pass mark (0.2 eV and 25%, with differences under 50% off and 85% right in sign). RPBE met it. Trends between faces are barely tested. No measured case had a halogen, a precursor or a large ligand, or was on Mo or a silicide.", "That check is of clean faces. Among spectators only two values were checked, water's binding among O on Ru and CO's barrier to burning among O on Rh (with 0.44 of a layer, against the measured 0.5), and the mean absolute error was 0.18 eV (20% of the mean size) in rev-vdW-DF2, 0.33 (37%) in r²SCAN+rVV10, 0.18 (21%) in optB88-vdW and 0.27 (30%) in RPBE. These are too few for a pass.", "A lower arrangement may exist. A fragment that is no step's reactant has seldom had such a start.", "Of 161 random states and tops on covered faces, a search twice as long from another seed found one lower by over 0.1 eV for 29 (18%), by 1.12 eV at most, and only a higher one for 25. It found one for 1 of the 2 that had none.", "In 14 random cases with no spin in the narrower cells, VASP's r²SCAN+rVV10 gave the saddles' heights over their two ends within 0.008 eV of this program's on average (1.0% of their mean size), and 0.04 eV at worst."], "outcome": "The top is a saddle that was converged on DFT's forces, with a negative curvature along its mode. DFT relaxations from its two sides gave the structures before and after it. Those could stop at 0.05 eV/Å, so either may be a shelf and no true minimum.", "top_above_the_reactants_eV": {"covered": {"rev-vdW-DF2": 0.74, "r²SCAN+rVV10": 0.95, "optB88-vdW": 0.73, "RPBE": 0.98, "range": "0.25 eV, 29% of their mean size (0.22 eV without RPBE)"}, "clean": {"rev-vdW-DF2": 0.62, "r²SCAN+rVV10": 0.69, "optB88-vdW": 0.66, "RPBE": 0.96}}, "top_above_the_free_molecule_eV": {"covered": {"rev-vdW-DF2": 0.32, "r²SCAN+rVV10": 0.52, "optB88-vdW": 0.2, "RPBE": 1.2, "range": "1.00 eV, 179% of their mean size (0.32 eV without RPBE)", "signs": "agree"}, "clean": {"rev-vdW-DF2": 0.23, "r²SCAN+rVV10": 0.17, "optB88-vdW": 0.23, "RPBE": 1.49}}, "top_above_the_products_eV": {"covered": {"rev-vdW-DF2": 1.28, "r²SCAN+rVV10": 1.36, "optB88-vdW": 1.41, "RPBE": 1.46, "range": "0.18 eV, 13% of their mean size (0.13 eV without RPBE)"}, "clean": {"rev-vdW-DF2": 1.68, "r²SCAN+rVV10": 1.71, "optB88-vdW": 1.58, "RPBE": 1.83}}, "reaction_energy_eV": {"covered": {"rev-vdW-DF2": -0.54, "r²SCAN+rVV10": -0.41, "optB88-vdW": -0.68, "RPBE": -0.48, "range": "0.27 eV, 51% of their mean size (0.27 eV without RPBE)", "signs": "agree"}, "clean": {"rev-vdW-DF2": -1.06, "r²SCAN+rVV10": -1.02, "optB88-vdW": -0.92, "RPBE": -0.87}}, "rise_of_the_top_from_the_clean_face_eV": {"rev-vdW-DF2": 0.1, "r²SCAN+rVV10": 0.36, "optB88-vdW": -0.03, "RPBE": -0.29, "range": "0.65 eV, 333% of their mean size (0.39 eV without RPBE)", "signs": "differ, but only by RPBE's"}, "rates": {"about": "By transition-state theory, at kT/h over the highest in free energy of the top and the two sides, with no tunnelling, diffusion or count of equivalent paths. Where two fragments meet, a constant is per site, and is to be multiplied by both coverages. The adsorbate's atoms vibrate harmonically on a rigid slab, with imaginary modes and those under 50 cm⁻¹ raised to that, which understates the entropy of what is loosely bound. They leave out the layer's own vibrations and the entropy of its arrangements.", "°C": [200, 300, 400], "forward": {"rev-vdW-DF2_zero_point_change_to_the_top_eV": -0.02, "rev-vdW-DF2_prefactor_over_the_top_at_300_°C_per_s": "1.7e+12", "log10_rate_constant_per_s": {"rev-vdW-DF2": [4.6, 5.9, 6.9], "r²SCAN+rVV10": [2.3, 4.0, 5.3], "optB88-vdW": [4.7, 6.0, 7.0], "RPBE": [2.0, 3.8, 5.1], "range": [2.7, 2.2, 1.9], "range_without_RPBE": [2.4, 2.0, 1.7]}}, "backward": {"rev-vdW-DF2_zero_point_change_to_the_top_eV": 0.0, "rev-vdW-DF2_prefactor_over_the_top_at_300_°C_per_s": "3.8e+12", "log10_rate_constant_per_s": {"rev-vdW-DF2": [-1.1, 1.3, 3.0], "r²SCAN+rVV10": [-2.0, 0.6, 2.4], "optB88-vdW": [-2.4, 0.2, 2.0], "RPBE": [-3.0, -0.2, 1.7], "range": [1.9, 1.5, 1.3], "range_without_RPBE": [1.3, 1.1, 1.0]}}, "from_the_gas": {"about": "Of an ideal gas that is trapped at every collision, and then either leaves or takes this step, on 15 sites a nm².", "collisions_per_site_and_s_at_10_Pa": [6900.0, 6300.0, 5800.0], "log10_chance_per_collision": {"rev-vdW-DF2": [-7.6, -6.8, -6.2], "r²SCAN+rVV10": [-9.7, -8.5, -7.7], "optB88-vdW": [-6.3, -5.7, -5.3], "RPBE": [-16.9, -14.5, -12.8], "range": [10.6, 8.8, 7.5], "range_without_RPBE": [3.4, 2.8, 2.4]}}}, "in_rev-vdW-DF2": {"apart": {"SiHCl3*": "no bond to the slab", "Cl*": "Cl to 1 Si", "SiHCl2*": "Si to 1 Si"}, "along_the_path": {"before": {"eV_against_the_top_on_the_structures_mesh": -0.73, "parting_Cl1–Si2_Å": 2.05, "bonded": "no bond to the slab"}, "top": {"eV_against_the_top_on_the_structures_mesh": 0.0, "parting_Cl1–Si2_Å": 2.15, "bonded": "Si to 1 Si"}, "after": {"eV_against_the_top_on_the_structures_mesh": -0.91, "parting_Cl1–Si2_Å": 3.31, "bonded": "Cl to 1 Si; Si to 1 Si"}}, "at_the_top": {"bonds_to_the_slab_Å": {"Si2–Si(l)": [2.73]}, "own_bonds_Å": {"Cl1–Si2": 2.15, "Si2–H3": 1.48, "Si2–Cl4": 2.14, "Si2–Cl5": 2.14}, "bader_charge_e": -0.37, "bader_charges_e": {"Cl1": -0.72, "Si2": 2.42, "H3": -0.62, "Cl4": -0.73, "Cl5": -0.72}, "work_function_eV": {"the_layer_alone": 4.31, "with_it": 5.26}, "wavenumbers_cm-1": "79i 13 37 39 69 82 130 136 172 331 457 461 845 868 2177", "structure_Å": "Cl1 0.00 0.00 5.26; Si2 -0.05 -2.14 5.40; H3 0.01 -2.15 6.88; Cl4 1.72 -3.32 5.15; Cl5 -1.92 -3.16 5.27; Si(l) -0.16 -2.04 2.68"}}, "notes": ["SiHCl3* is bound differently on the clean face (Cl to 1 Ru (×2)), so the two faces' values are of unlike states.", "SiHCl3* is taken as it lands from the gas, with no full bond from its Si to the slab. A form with one may be much lower, and may be the one in which it lands on another face.", "On the clean face, the reactants are still whole on both sides of the saddle, so it only changes how they're bound.", "In RPBE the reactant lies above the free molecule at this structure, so barriers and rates from that state mean little there."], "doubts": ["Some of these results are doubtful; see the notes after them."], "notes_on_the_results": {"doubts": ["In rev-vdW-DF2 2 of 5 starts of SiHCl3* on the clean face didn't stay as they were. The lowest of those became SiCl3* + H*, 0.90 eV below the given state, which may be short-lived.", "On PET-MAD 36 of 112 starts of SiHCl3* on the clean face broke up, so it may split as it lands. Its state is only the lowest that stayed whole.", "Cl* moves an atom of the slab or the layer by 0.82 Å, so it doesn't simply lie on the face as that was cut.", "The top moves distant atoms of the slab or the layer by up to 0.84 Å, so its energy may include a change of the face itself."]}, "run_times": ["a search for a fragment's layers with the learned potential PET-MAD (84 atoms): 1,604 s on 16 vCPUs (AMD EPYC).", "anneals by molecular dynamics, and relaxations with a learned potential, and not DFT (78 atoms): 102 s on one shared H100.", "relaxations with a learned potential, and not DFT (78 atoms): 2 s on one shared H100.", "rev-vdW-DF2 relaxation of a slab in our DFT code, 5 runs (78 atoms): 53 to 127 s each on 16 vCPUs (AMD EPYC, Intel Xeon).", "rev-vdW-DF2 single point on a slab in our DFT code, with a search for lower electronic states, 4 runs (78 to 83 atoms): 35 to 330 s each on 16 vCPUs (AMD EPYC, Intel Xeon).", "a search for a fragment's poses with the learned potential PET-MAD (83 atoms): 320 s on 16 vCPUs (AMD EPYC).", "a search for a step's saddles with the learned potential PET-MAD (83 atoms): 1,317 s on 16 vCPUs (Intel Xeon).", "rev-vdW-DF2 search for a saddle and its ends in our DFT code, with the learned potential PET-MAD choosing the steps (83 atoms): 2,035 s on 16 vCPUs (Intel Xeon).", "r²SCAN+rVV10 single point on a slab in our DFT code, with a search for lower electronic states, 2 runs (78 to 83 atoms): 98 to 134 s each on 16 vCPUs (AMD EPYC, Intel Xeon).", "optB88-vdW single point on a slab in our DFT code, with a search for lower electronic states, 2 runs (78 to 83 atoms): 30 to 119 s each on 16 vCPUs (AMD EPYC, Intel Xeon).", "RPBE single point on a slab in our DFT code, with a search for lower electronic states, 2 runs (78 to 83 atoms): 29 to 44 s each on 16 vCPUs (AMD EPYC, Intel Xeon).", "rev-vdW-DF2 force constants of an adsorbate by finite differences in our DFT code (83 atoms): 361 s on 16 vCPUs (AMD EPYC)."]}